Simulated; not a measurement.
{"formula": "Gd2PdSi3", "space_group": "P6/mmm", "property": "magnetic ground state among collinear orders", "method": {"name": "r²SCAN", "program": "dft", "known_error": "On compounds whose moments are Gd's in our tests, it told rightly whether a magnet has a net moment or is an antiferromagnet in 74 of 88, and gave a net moment to 14 of the 68 antiferromagnets. Its competing phases and elements may have used any of our builds. Put on one zero, their energies agreed within 0.13 meV per atom in nine of ten, but about one magnetic run in fifty ended in another state."}, "notes": ["The moments are spins alone, and a site's is that within a sphere whose radius is about 0.4 of its atom's shortest bond.", "A label such as Gd1 counts that element's sites, in the structure's order.", "The polarisation is averaged over about 0.1 eV.", "r²SCAN can choose the wrong magnetic order in a metal."], "caution": "Some of these results are doubtful; see the notes after them.", "values": {"magnetic_order": "ferrimagnetic", "kind_of_order_is_decided_in_this_method": false, "net_moment_μB_per_formula_unit": 7.32, "magnetisation_T": 0.72, "site_moments_μB": {"Gd1": -7.1, "Gd2": 7.12}, "spin_polarisation_at_fermi_level_percent": 1, "list_of_orders": [{"order": "the ground state's order (spins opposed in all of the Gd1–Gd2 pairs at 4.08 Å and none of the Gd1–Gd1 pairs at 4.13 Å)", "energy_meV_per_magnetic_atom": -1.7}, {"order": "parallel spins", "energy_meV_per_magnetic_atom": 0}, {"order": "spins opposed in 1/3 of the Gd1–Gd2 pairs at 4.08 Å and none of the Gd1–Gd1 pairs at 4.13 Å", "energy_meV_per_magnetic_atom": 1.7}]}, "structure": {"cell": {"a": 8.158, "c": 4.132}, "sites": [["Gd", "1a", 0, 0, 0], ["Gd", "3f", 0.5, 0, 0], ["Pd", "2d", "1/3", "2/3", 0.5], ["Si", "6m", 0.1659, 0.3318, 0.5]], "relaxed_in": "r²SCAN", "starting_structure": "a calculated one, made by putting other elements into a structure from the Materials Project or the Crystallography Open Database and relaxing it with the learned potential PET-OMat"}, "ground_state": {"method": "r²SCAN", "program": "dft", "energy_above_hull_meV_per_atom": 0}, "notes_on_the_results": {"notes": ["By their coarse meshes of k-points, the list's energies can be several meV off.", "Learned potentials relaxed some other structures of this formula and put them higher, and DFT didn't calculate them, so one may still be lower.", "The magnetic order is undecided, since the lowest states are too close to rank with confidence. One of them has a net moment of 14.4 μB per formula unit, and the values are for another. Spins are opposed in all of the Gd1–Gd2 pairs at 4.08 Å and in none of the Gd2–Gd2 pairs at 4.08 Å.", "This is the lowest state found from nine collinear starts. The list's distances and energies, per Gd, are from rougher runs with fewer k-points, on the structure relaxed from parallel spins. With the full k-points, and relaxed only where that promised a gain, this state lies 0.8 meV per Gd below parallel spins. Relaxing this order promised next to no gain, so its structure is the one to which the parallel start relaxed. The list leaves out further states, from +1.9 up."]}}